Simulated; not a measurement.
{"formula": "Y4Ag2AuGa", "space_group": "R-3m", "property": "Bader charges", "method": {"name": "r²SCAN, with Bader's analysis of the density", "program": "our DFT code", "known_error": "In our tests on over 100 crystals, our DFT code's and VASP's mean charges of an element differed by 0.01 e in the median, and by about 0.3 e at most, in perchlorates, where our DFT code's match a calculation with all the electrons."}, "notes": ["A Bader charge is not an oxidation state: in a salt it's usually smaller, and in an alloy it also counts how the atoms share the space.", "Our own script averages the atoms' charges, and gives any maximum of the density on a bond between two like atoms of a non-metal or metalloid to those atoms.", "Electrons between the atoms, as in an electride, count as an atom's unless the density has a maximum there.", "The values leave out spin–orbit coupling."], "values": {"mean_charges_e": {"Y": 1.62, "Ag": -1.41, "Au": -2.05, "Ga": -1.61}, "mean_basin_volumes_Å3": {"Y": 16.7, "Ag": 28.6, "Au": 33.1, "Ga": 29.9}}, "structure": {"cell": {"a": 5.088, "c": 25.018}, "sites": [["Y", "6c", 0, 0, 0.1241], ["Y", "6c", 0, 0, 0.3741], ["Ag", "6c", 0, 0, 0.2476], ["Au", "3a", 0, 0, 0], ["Ga", "3b", 0, 0, 0.5]], "relaxed_in": "r²SCAN", "starting_structure": "a calculated one from the Alexandria database"}, "ground_state": {"method": "r²SCAN", "program": "our DFT code", "energy_above_hull_meV_per_atom": 21, "magnetic_order": "none"}, "run_times": {"this_property": ["Our DFT code, r²SCAN single point with Bader charges (8 atoms, 500 k-points): 21 s on 4 vCPUs (AMD EPYC)."]}}